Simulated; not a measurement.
{"formula": "Ba3Ce2UN6", "space_group": "C2/m", "property": "orbital make-up of the electronic states", "method": {"name": "r²SCAN, with Löwdin's projections of the states", "program": "our DFT code", "known_error": "In our tests on 61 crystals, our DFT code and VASP agreed within 0.05 eV on a centre and 1 point on a share nine times in ten, but another choice of orbitals often changes a share by 10 to 60% of itself, and typically moves a centre by 0.1 eV, or by 0.3 for an early metal's d and 0.7 for a metal's p."}, "notes": ["Our DFT code projects the states on free atoms' orbitals, made orthogonal by Löwdin's method, and our own script averages over energy, so counts and shares are approximate.", "A shell's centre is the mean energy of the middle 80% of its filled states, over all its element's atoms, and its marks are the means around their 10% and 90% points. Its count includes its share of the bonds, so a formally empty shell has one too.", "What a shell has below the lowest energy that is counted, as in the 2s bands of N, O and F, is left out, so its count can be short.", "Energies are from the Fermi level, and states are counted down to −12 eV, or −17 for Ba 5p. A shell may have gaps between its marks, so its centre is a mean and needn't be a level. Weight in a distant band can pull a mark far out, and the centre too.", "In reality the 5f states of U are much changed by spin–orbit coupling and by correlation, which are left out, so their figures are only a rough guide.", "Densities of states are of both spins, and are converged to about 5%, except beside narrow peaks and in dips. Those at the Fermi level are averaged over about 0.1 eV, so beside a steep edge they take in its tail.", "The rest of the states lies in shells that aren't named, such as most elements' outer s, or in no orbital, as between the atoms. Most metals' empty p shells aren't projected on, so their neighbours' counts and shares take in part of that weight.", "The empty d shell of Ba is projected on for the shares, and not for the counts.", "The d shells of Ba, Ce and U are wide enough to take in part of the neighbours' states, so their weight in the filled states and at the Fermi level can be too high.", "These states are calculated without spin–orbit coupling, which would split Ba 5p and Ce 4f.", "The remaining notes are on the crystal's structure and ground state.", "r²SCAN leaves the 4f electron of trivalent Ce at the Fermi level, which can make an insulator a metal. A partly filled 4f shell has several states in r²SCAN, and a calculation can end in one that is up to 0.1 eV per atom above the lowest.", "A partly filled 5f shell has several states in r²SCAN, and a calculation can end in one that is up to 0.1 eV per atom above the lowest, with another gap and another ranking of the magnetic orders. In our tests, r²SCAN's volumes for metals with moments on uranium ran from 4% too small to 7% too large. In our tests against measurement, r²SCAN bound U₂N₃ too strongly, by 0.12 to 0.15 eV per atom, though it had UN's formation energy right.", "DFT can miss strong correlation in the 5f bands of uranium, so the real states at the Fermi level may be quite different.", "r²SCAN can give a metal moments that are too large, or that the real one lacks, and can choose the wrong order."], "caution": "The crystal's structure or ground state is in some doubt; see the notes after the results.", "values": {"filled_shells": {"Ba 5p": {"electrons_per_atom": 5.9, "centre_eV": -13.68, "lower_mark_eV": -14.9, "upper_mark_eV": -12.4}, "Ce 5d": {"electrons_per_atom": 1.7, "centre_eV": -2.86, "lower_mark_eV": -3.8, "upper_mark_eV": -1.3}, "Ce 4f": {"electrons_per_atom": 0.9, "centre_eV": -1.79, "lower_mark_eV": -3.0, "upper_mark_eV": -0.2}, "U 6d": {"electrons_per_atom": 1.9, "centre_eV": -3.22, "lower_mark_eV": -3.9, "upper_mark_eV": -2.1}, "U 5f": {"electrons_per_atom": 2.6, "centre_eV": -1.67, "lower_mark_eV": -3.0, "upper_mark_eV": -0.2}, "N 2p": {"electrons_per_atom": 4.0, "centre_eV": -2.59, "lower_mark_eV": -3.7, "upper_mark_eV": -1.6}}, "states_at_the_fermi_level_per_eV_per_atom": 0.39, "mean_states_per_eV_per_atom_in_ranges_from_the_fermi_level": {"−1.5 to 0 eV": 0.22, "−0.3 to 0 eV": 0.42, "0 to 0.3 eV": 0.63, "0 to 1.5 eV": 1.83}, "shares_at_the_fermi_level_percent": {"Ba 5d": 39, "Ce 4f": 37, "U 5f": 11, "Ce 5d": 6, "N 2p": 2, "U 6d": 1, "the rest": 3}, "states_at_the_fermi_level_per_eV_per_atom_of_its_element": {"Ba 5d": 0.62, "Ce 5d": 0.15, "Ce 4f": 0.87, "U 6d": 0.058, "U 5f": 0.54, "N 2p": 0.015}}, "structure": {"cell": {"a": 6.305, "b": 10.909, "c": 6.695, "beta": 108.24}, "sites": [["Ba", "2a", 0, 0, 0], ["Ba", "4g", 0, 0.3316, 0], ["Ce", "4h", 0, 0.1666, 0.5], ["U", "2d", 0, 0.5, 0.5], ["N", "4i", 0.2478, 0, 0.6849], ["N", "8j", 0.2167, 0.3436, 0.6805]], "relaxed_in": "r²SCAN", "starting_structure": "a calculated one from the Alexandria database"}, "ground_state": {"method": "r²SCAN", "program": "our DFT code", "energy_above_hull_meV_per_atom": 0, "magnetic_order": "ferromagnetic", "kind_of_order_is_decided_in_this_method": false}, "notes_on_the_results": {"notes": ["Within 1.5 eV of the Fermi level the density of states, per eV and atom and averaged over about 0.1 eV, is highest (5.26) at +0.65 eV. It stays above half of that from +0.48 to +0.83 eV. Unaveraged, it is under 0.002, as in a gap or a very light band, from about −1.08 to −0.63 eV.", "The remaining notes are on the crystal's structure and ground state.", "The ground state's moments on uranium are the spins alone, without the orbital moments that spin–orbit coupling brings. The real moments on uranium, and their order, may be quite different, and in many such metals they vanish.", "The magnetic order is undecided, since the lowest states are too close to rank with confidence."]}, "run_times": {"this_property": ["Our DFT code, r²SCAN single point with density of states, 2 runs (12 atoms, 294 k-points, 1,859-point k-mesh for the density of states, spin-polarised): 3.5 to 3.6 min each on 16 vCPUs (Intel Xeon).", "Of these, the runs added for the analysis of the shells (methods run: r²SCAN) used 56 vCPU-minutes.", "Of these, the runs added for the analysis of the Fermi level (methods run: r²SCAN) used 57 vCPU-minutes.", "A calculation may also rest on runs that weren't added for it."]}}